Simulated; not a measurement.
{"formula": "MgGe2O5", "space_group": "P-1", "property": "spin–orbit splittings at the band edges", "method": {"name": "r²SCAN with spin–orbit coupling", "program": "dft", "known_error": "In our tests on 11 semiconductors with no atom heavier than tellurium, r²SCAN's split-off energies were typically 5% under the measured ones (in Carrier and Wei, arXiv:cond-mat/0403409), while its gaps are usually too narrow, and its spin splittings have had only one test against measurement (Sakano et al., arXiv:1205.3005)."}, "notes": ["The bands, and so the gap, were made self-consistent with spin–orbit coupling, with no atom moved.", "The crystal has an inversion, which with time reversal keeps every level twofold, so no band's spins are split.", "Coordinates of k are in the reciprocal axes of the conventional cell.", "The remaining notes are on the crystal's structure and ground state.", "The gap in r²SCAN is typically 20 to 30% too narrow, by our tests."], "caution": "The crystal's structure or ground state is in some doubt; see the notes after the results.", "values": {"r²SCAN_gap_without_the_coupling_eV": 3.49, "r²SCAN_gap_with_the_coupling_eV": 3.49, "valence_top_at": "near k = (0.11, 0.26, −0.26)", "conduction_bottom_at": "Γ", "valence_spin_splitting_meV": 0, "valence_spin_splitting_coefficient_α_eV_Å": 0, "conduction_spin_splitting_meV": 0, "conduction_spin_splitting_coefficient_α_eV_Å": 0}, "structure": {"cell": {"a": 5.081, "b": 5.491, "c": 6.727, "alpha": 105.87, "beta": 97.64, "gamma": 111.55}, "sites": [["Mg", "2i", 0.3628, 0.7321, 0.2604], ["Ge", "1a", 0, 0, 0], ["Ge", "1b", 0, 0, 0.5], ["Ge", "2i", 0.3083, 0.678, 0.7593], ["O", "2i", 0.0087, 0.356, 0.1507], ["O", "2i", 0.1215, 0.9542, 0.2504], ["O", "2i", 0.2847, 0.8559, 0.5776], ["O", "2i", 0.3122, 0.359, 0.6218], ["O", "2i", 0.408, 0.1965, 0.0045]], "relaxed_in": "r²SCAN", "starting_structure": "a guess, made by putting other elements into another crystal's structure, and relaxing or resizing it with learned potentials"}, "ground_state": {"method": "r²SCAN", "program": "dft", "energy_above_hull_meV_per_atom": 33, "magnetic_order": "none"}, "notes_on_the_results": {"notes": ["Without the coupling, neither edge is a threefold level that lies clear of the other bands, so no split-off energy is given.", "The remaining notes are on the crystal's structure and ground state.", "Learned potentials relaxed some other structures of this formula and put them higher, and DFT didn't calculate them, so one may still be lower."]}, "run_times": {"this_property": ["r²SCAN+SOC single point with band energies (16 atoms, 60 k-points, with a search for the band edges over many further k-points): 14 s on 16 vCPUs (AMD EPYC)."]}}